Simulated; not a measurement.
{"formula": "CrVO4", "space_group": "C2/m", "property": "orbital make-up of the electronic states", "method": {"name": "r²SCAN+U (U = 1 eV on Cr and 1 eV on V), with Löwdin's projections of the states", "program": "our DFT code", "known_error": "In our tests on eleven compounds of Cr to Ni, VASP's U, which acts on other orbitals than our DFT code's, gave the d states 1 to 9 points more of the valence edge, in one made the lowest empty state another band's, and moved the d states' centre up by up to 0.4 eV and the anion's p down by up to 0.6 in the five where those were compared, while another choice of orbitals often changes a share by 10 to 60% of itself."}, "notes": ["Our DFT code projects the states on free atoms' orbitals, made orthogonal by Löwdin's method, and our own script averages over energy, so counts and shares are approximate.", "A shell's centre is the mean energy of the middle 80% of its filled states, over all its element's atoms, and its marks are the means around their 10% and 90% points. Its count includes its share of the bonds, so a formally empty shell has one too.", "What a shell has below the lowest energy that is counted, as in the 2s bands of N, O and F, is left out, so its count can be short.", "Energies are from the valence-band top, and states are counted down to −12 eV. A shell may have gaps between its marks, so its centre is a mean and needn't be a level. Weight in a distant band can pull a mark far out, and the centre too.", "The U lowers the filled states of the shell that it acts on and raises the empty ones, so these figures depend on its size.", "The shares of the highest filled and the lowest empty state are means over any states that are degenerate with them. Those within 0.3 eV can differ, since a flatter band nearby can outweigh that state.", "The rest of the states lies in shells that aren't named, such as most elements' outer s, or in no orbital, as between the atoms. Most metals' empty p shells aren't projected on, so their neighbours' counts and shares take in part of that weight.", "The remaining notes are on the crystal's structure and ground state.", "A real form can lie above another if it is made at high pressure or temperature. DFT can also misrank two forms, as r²SCAN puts rutile above anatase, and hcp Co above bcc.", "In our tests on oxides, the gap in r²SCAN with a U missed measured ones by 0.5 eV on average, and was about as often too wide as too narrow.", "r²SCAN+U can choose the wrong magnetic order, or give one to a crystal that really has none."], "structure": {"cell": {"a": 9.802, "b": 8.846, "c": 6.821, "beta": 107.36}, "sites": [["Cr", "4g", 0, 0.1796, 0], ["Cr", "4i", 0.2024, 0, 0.3575], ["V", "4h", 0, 0.2514, 0.5], ["V", "4i", 0.2743, 0, 0.8986], ["O", "4i", 0.1395, 0, 0.0408], ["O", "4i", 0.2069, 0, 0.6401], ["O", "8j", 0.0456, 0.153, 0.2996], ["O", "8j", 0.1347, 0.3402, 0.0274], ["O", "8j", 0.1447, 0.3535, 0.6107]], "relaxed_in": "r²SCAN+U (U = 1 eV on Cr and 1 eV on V)", "starting_structure": "a measured one from the Crystallography Open Database"}, "values": {"filled_shells": {"Cr 3d": {"electrons_per_atom": 4.0, "centre_eV": -2.34, "lower_mark_eV": -5.1, "upper_mark_eV": -0.3}, "V 3d": {"electrons_per_atom": 2.9, "centre_eV": -3.99, "lower_mark_eV": -5.3, "upper_mark_eV": -1.6}, "O 2p": {"electrons_per_atom": 4.8, "centre_eV": -3.3, "lower_mark_eV": -5.2, "upper_mark_eV": -1.1}}, "shares_within_0.3_eV_of_the_valence_band_top_percent": {"Cr 3d": 50, "O 2p": 41, "V 3d": 5, "the rest": 3}, "shares_within_0.3_eV_of_the_conduction_band_bottom_percent": {"V 3d": 55, "Cr 3d": 24, "O 2p": 17, "the rest": 5}, "shares_of_the_highest_filled_state_percent": {"Cr 3d": 48, "O 2p": 45, "V 3d": 4, "the rest": 4}, "shares_of_the_lowest_empty_state_percent": {"V 3d": 54, "Cr 3d": 26, "O 2p": 17, "the rest": 3}}, "ground_state": {"method": "r²SCAN+U", "program": "our DFT code", "energy_above_hull_meV_per_atom": 12, "magnetic_order": "antiferromagnetic"}, "notes_on_the_results": {"notes": ["The remaining notes are on the crystal's structure and ground state.", "The crystal lies 12 meV per atom above another structure of this formula, a measured one (COD 1537316) in space group Cmcm."]}, "run_times": {"this_property": ["Our DFT code, r²SCAN+U single point with density of states (48 atoms, 48 k-points, 405-point k-mesh for the density of states, spin-polarised): 3.9 min on 16 vCPUs (AMD EPYC)."]}}